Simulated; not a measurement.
{"formula": "Ti2Sn", "space_group": "I4/mmm", "property": "Mössbauer parameters", "of": {"nucleus": "119Sn"}, "method": {"name": "r²SCAN", "program": "dft", "known_error": "In our tests its isomer shifts missed 27 measured ones by 0.12 mm/s on average, and its splittings were typically a quarter off, and too large for tin(II)."}, "notes": ["The parameters are for atoms at rest. Velocities are for the γ ray of 23.87 keV. The splitting has the sign of eQVzz, for the excited level's tabulated quadrupole moment Q of −132 mb (Stone, IAEA, INDC(NDS)-0833, 2021).", "The hyperfine field rests on the calculated magnetic order, leaves out its orbital and dipolar parts, and isn't given as a value. At Sb in Pd₂MnSb it was 15% too large (Phys. Rev. C 13, OSTI 7362589).", "The isomer shift is against CaSnO₃ or SnO₂, from the density at the nucleus by a straight line that is fitted to the measured shifts of 27 sites. How well it ranks similar crystals hasn't been tested.", "Spin–orbit coupling is left out, which can move the gradients at and beside Sn. In our tests it moved some heavy elements' by next to nothing, and Bi's in Bi₂Se₃ by over half.", "The gradients are those of the magnetic state, whose order, uneven filling of the orbitals or slight distortion can give a site a gradient or an asymmetry that the structure's symmetry forbids."], "caution": "The crystal's structure or ground state is in some doubt; see the notes after the results.", "values": {"sites": {"Sn": {"isomer_shift_mm_per_s": 1.67, "quadrupole_splitting_mm_per_s": 0.59, "Vzz_1e21_V_per_m2": -6.93, "asymmetry": 0.4, "Vzz_axis": "along c (towards a neighbouring Ti)", "contact_hyperfine_field_T": null}}}, "structure": {"cell": {"a": 3.47, "c": 9.144}, "sites": [["Ti", "4e", 0, 0, 0.3288], ["Sn", "2a", 0, 0, 0]], "relaxed_in": "r²SCAN", "starting_structure": "a calculated one from the Alexandria database"}, "ground_state": {"method": "r²SCAN", "program": "dft", "energy_above_hull_meV_per_atom": 45, "magnetic_order": "antiferromagnetic"}, "notes_on_the_results": {"notes": ["At Sn the calculation gives a contact hyperfine field of zero.", "By Löwdin's projections, Sn's valence shell holds 1.39 s and 3.22 p electrons, of which the p orbital along the axis of Vzz holds 1.15 electrons, and the two across it 1.03 each on average. These counts move charge from anions to cations, so they compare only between sites with like neighbours, and to about 0.03 electron. In our tests an imbalance of under 0.2 electron followed the gradient poorly. In a few test crystals an s electron was worth about +3.6 mm/s of shift, and a p electron −0.4.", "The remaining notes are on the crystal's structure and ground state.", "The crystal lies 45 meV per atom above another structure of this formula, a measured one (COD 1527932) in space group P6_3/mmc.", "DFT often gives a metal weak moments that the real one lacks, so this one's may not be real.", "In its magnetic order, a distortion strains the crystal by up to 0.8%, which is averaged out in the structure that is given."]}, "run_times": {"this_property": ["r²SCAN single point with electric field gradients, 2 runs (6 atoms, spin-polarised): 31 s (1,800 k-points) and 38 s (3,456 k-points) on 16 vCPUs.", "r²SCAN single point (6 atoms, 2,000 k-points, spin-polarised): 47 s on 16 vCPUs (Intel Xeon).", "Together these used 31 vCPU-minutes."]}}